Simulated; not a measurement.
{"formula": "C12H12N4O4Zn", "space_group": "P-1", "property": "band gap", "method": {"name": "HSE06, without phonons or spin–orbit coupling, but for the values that name the coupling", "program": "dft", "known_error": "In our tests on crystals other than halides to which it gave 4 to 6 eV, HSE06 missed 14 measured band gaps by 0.4 eV on average, nearly always too narrow, and 28 edges of absorption by as much, either way."}, "notes": ["The nitrite ion also absorbs light near 3.5 eV, by an excitation within the ion, which a band gap leaves out (in water at 354 nm: Holliman et al., 2017, Sci. Rep. 7, 11105).", "Coordinates of k are in the reciprocal axes of the conventional cell."], "values": {"band_gap_eV": 4.3, "gap_type": "indirect", "valence_top_at": "zone-boundary point k = (0.5, −0.5, 0.5)", "conduction_bottom_at": "zone-boundary point k = (0, 0.5, −0.5)", "least_direct_gap_eV": 4.41, "least_direct_gap_at": "zone-boundary point k = (0, 0.5, −0.5)", "band_gap_with_spin_orbit_eV": 4.3}, "structure": {"cell": {"a": 6.805, "b": 7.077, "c": 13.75, "alpha": 99.54, "beta": 91.65, "gamma": 93.16}, "sites": [["Zn", "2i", 0.2299, 0.3266, 0.2518], ["C", "2i", 0.0135, 0.9797, 0.6721], ["C", "2i", 0.0735, 0.6711, 0.6006], ["C", "2i", 0.1472, 0.0565, 0.6132], ["C", "2i", 0.2075, 0.7368, 0.5385], ["C", "2i", 0.2339, 0.9844, 0.0963], ["C", "2i", 0.246, 0.9339, 0.5438], ["C", "2i", 0.3018, 0.8211, 0.0413], ["C", "2i", 0.3948, 0.0083, 0.4793], ["C", "2i", 0.4027, 0.124, 0.8579], ["C", "2i", 0.4288, 0.4106, 0.9938], ["C", "2i", 0.4883, 0.7634, 0.0639], ["C", "2i", 0.48, 0.9618, 0.8068], ["O", "2i", 0.0343, 0.3885, 0.1314], ["O", "2i", 0.1077, 0.6006, 0.2542], ["O", "2i", 0.4246, 0.4329, 0.3664], ["O", "2i", 0.4591, 0.492, 0.7634], ["N", "2i", 0.0132, 0.5577, 0.1727], ["N", "2i", 0.0236, 0.2101, 0.3337], ["N", "2i", 0.3403, 0.0924, 0.1711], ["N", "2i", 0.4395, 0.4758, 0.6728], ["H", "2i", 0.0678, 0.927, 0.2751], ["H", "2i", 0.0415, 0.5191, 0.5994], ["H", "2i", 0.0897, 0.0336, 0.0811], ["H", "2i", 0.1743, 0.2108, 0.622], ["H", "2i", 0.208, 0.74, 0.982], ["H", "2i", 0.2839, 0.6347, 0.4875], ["H", "2i", 0.2591, 0.1658, 0.8364], ["H", "2i", 0.29, 0.4366, 0.9579], ["H", "2i", 0.3731, 0.1583, 0.474], ["H", "2i", 0.3791, 0.9239, 0.4048], ["H", "2i", 0.3986, 0.8709, 0.7459], ["H", "2i", 0.395, 0.3806, 0.0672]], "relaxed_in": "r²SCAN+rVV10", "starting_structure": "a measured one from the Crystallography Open Database"}, "ground_state": {"method": "r²SCAN+rVV10", "program": "dft", "energy_above_hull_meV_per_atom": 365, "band_gap_eV": 3.03, "magnetic_order": "none"}, "notes_on_the_results": {"notes": ["Spin–orbit coupling doesn't change the gap in r²SCAN on this structure, and so is taken not to change HSE06's."]}, "run_times": {"this_property": ["HSE06 single point with band energies (66 atoms, 8 k-points, bands at 4 k-points): 37 s on 32 vCPUs (AMD EPYC).", "r²SCAN single point, 2 runs (66 atoms): 13 s (18 k-points) and 27 s (64 k-points) on 16 vCPUs (AMD EPYC).", "r²SCAN single point with band energies, 3 runs (66 atoms, 18 k-points): from 14 s (bands at 15 k-points) to 31 s (bands at 72 k-points) on 16 vCPUs (AMD EPYC), summing to 60 s.", "r²SCAN+SOC single point with band energies (66 atoms, 18 k-points, with a search for the band edges over many further k-points): 41 s on 16 vCPUs (AMD EPYC).", "Together these used 57 vCPU-minutes.", "Of these, the runs added for a study of the band edges with spin–orbit coupling (methods run: r²SCAN, r²SCAN+SOC) used 38 vCPU-minutes.", "A calculation may also rest on runs that weren't added for it."]}}